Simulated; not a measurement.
{"formula": "Ca3Th2PuAs6", "space_group": "C2/m", "property": "relaxed structure and formation energy", "method": {"name": "r²SCAN+rVV10", "program": "dft", "known_error": "On compounds of Pa to Cm in our tests, with or without rVV10, it missed over 50 measured formation enthalpies by 0.07 to 0.08 eV per atom and 147 volumes by 2.2% on average."}, "notes": ["A learned potential took the relaxation's first steps, and DFT finished it. No distortion of lower symmetry was looked for, except any that an order of spins or orbitals brings, so the crystal may be unstable against one.", "The values with spin–orbit coupling rest on a further run, with no atom moved and the spins started along c. All the others leave it out. With Pa to Cm we haven't tested the coupling's effect on the formation energy against measurement, and it can differ much between functionals and between programs.", "The hull is built from a list of measured and predicted phases of these elements, in the same method. Most of those were relaxed by a learned potential and then loosely by DFT, which in a few left the potential's cell as it was.", "In our tests the cohesive energies of Th to Cm missed by up to 1 eV per atom.", "The density takes Pu's mass number as 244.", "A label such as Ca1 counts that element's sites, in the structure's order.", "Our list of phases has no other structure of this formula, so none was compared.", "A partly filled 5f shell has several states in r²SCAN, and a calculation can end in one that is up to 0.1 eV per atom above the lowest, with another gap and another ranking of the magnetic orders.", "The moments on plutonium are the spins alone, without the orbital moment, which opposes the spin and is usually as large or larger. The real moments on plutonium, and their order, may be quite different, or they may vanish. With five 5f electrons plutonium's real moment is about 1 μB at most, and with six it is zero, so a larger spin here doesn't mean a larger real moment.", "Thorium and plutonium have no stable isotopes, so this crystal is radioactive.", "Its gap is called direct or indirect in the zone of the magnetic cell, which is twice as large as the crystal's primitive cell and folds its bands.", "r²SCAN+rVV10 can choose the wrong magnetic order, or give one to a crystal that really has none."], "caution": "Some of these results are doubtful; see the notes after them.", "structure": {"cell": {"a": 7.352, "b": 12.749, "c": 7.278, "beta": 109.72}, "sites": [["Ca", "2a", 0, 0, 0], ["Ca", "4g", 0, 0.333, 0], ["Th", "4h", 0, 0.1666, 0.5], ["Pu", "2d", 0, 0.5, 0.5], ["As", "4i", 0.2523, 0, 0.7386], ["As", "8j", 0.2436, 0.336, 0.7398]], "relaxed_in": "r²SCAN+rVV10", "before_relaxation": {"source": "a calculated one from the Alexandria database", "space_group": "C2/m", "cell": {"a": 7.393, "b": 12.8, "c": 7.315, "beta": 109.66}, "sites": [["Ca", "2a", 0, 0, 0], ["Ca", "4g", 0, 0.3323, 0], ["Th", "4h", 0, 0.1665, 0.5], ["Pu", "2d", 0, 0.5, 0.5], ["As", "4i", 0.2526, 0, 0.7374], ["As", "8j", 0.2429, 0.3364, 0.7382]]}}, "values": {"formation_energy_eV_per_atom": -1.502, "energy_above_hull_meV_per_atom": 10, "cohesive_energy_eV_per_atom": 4.95, "band_gap_eV": 0.28, "gap_is_direct": false, "least_direct_gap_eV": 0.44, "density_g_per_cm3": 6.61, "volume_Å3_per_atom": 26.76, "magnetic_order": "antiferromagnetic", "kind_of_order_is_decided_in_this_method": true, "net_moment_μB_per_formula_unit": 0.0, "formation_energy_with_spin_orbit_eV_per_atom": -1.51, "band_gap_with_spin_orbit_eV": 0.21, "dimensions_of_bonding": 3, "is_polar": false, "nearest_neighbours_Å": {"Pu–As": 2.91, "Th–As": 2.97, "Ca–As": 3.01}, "neighbours": {"Ca1": "6 As (4 at 3.02 and 2 at 3.07 Å) [CaAs₆ octahedron]", "Ca2": "6 As (2 at 3.01, 2 at 3.02 and 2 at 3.06 Å) [CaAs₆ octahedron]", "Th": "6 As at 2.97 Å [ThAs₆ octahedron]", "Pu": "6 As (2 at 2.91 and 4 at 2.92 Å) [PuAs₆ octahedron]", "As1": "1 Pu at 2.91 Å, 2 Th at 2.97 Å and 3 Ca (2 at 3.02 and 1 at 3.07 Å)", "As2": "1 Pu at 2.92 Å, 2 Th at 2.97 Å and 3 Ca (1 at 3.01, 1 at 3.02 and 1 at 3.06 Å)"}, "lowest_mixture_of_other_formulas": [{"formula": "CaThAs2", "space_group": "R-3m", "share_of_atoms": 0.667, "formation_energy_eV_per_atom": -1.596, "structure_is_from": "Alexandria"}, {"formula": "CaPu3As4", "space_group": "P2/c", "share_of_atoms": 0.222, "formation_energy_eV_per_atom": -1.373, "structure_is_from": "Alexandria"}, {"formula": "CaAs", "space_group": "P-62m", "share_of_atoms": 0.111, "formation_energy_eV_per_atom": -1.292, "structure_is_from": "the Materials Project"}], "energy_above_that_mixture_meV_per_atom": 10}, "notes_on_the_results": {"notes": ["Through its 6 As, each Ca shares edges with 6 Ca, 4 Th and 2 Pu, and corners with 4 Th and 2 Pu. Through its 6 As, Th shares edges with 6 Ca, 3 Th and 3 Pu, and corners with 6 Ca. Through its 6 As, Pu shares edges with 6 Ca and 6 Th, and corners with 6 Ca.", "The formation energy is relative to fcc Ca, fcc Th, distorted δ-Pu (not its usual form, antiferromagnetic in r²SCAN+rVV10, unlike the real metal) and grey As.", "Spin–orbit coupling changes the gap by at most a third, and on average narrows the direct gaps by under a third of the least one, so the bands are taken not to be inverted by it. Its band edges weren't searched for again with spin–orbit coupling, so its gap with that may be too wide.", "In r²SCAN+rVV10, a gap as narrow as this crystal's is often half the real one, or less."]}, "run_times": {"relaxation_and_ground_state": ["The learned potential PET-OMat, first guess at the structure, which DFT may not use (12 atoms): 6 s on 4 vCPUs (AMD EPYC).", "r²SCAN+rVV10 single point, 3 runs (12 atoms, spin-polarised): from 83 s (36 k-points, light settings) to 2.1 min (36 k-points) on 4 vCPUs (Intel Xeon), summing to 5.1 min.", "r²SCAN+rVV10 single point, 10 runs (spin-polarised): from 27 s (24 atoms, 18 k-points, light settings) to 3.8 min (24 atoms, 90 k-points) on 16 vCPUs, summing to 12 min.", "r²SCAN+rVV10 relaxation (12 atoms, 4×4×4 k-mesh, spin-polarised, 6 steps): 2.6 min on 16 vCPUs (Intel Xeon).", "r²SCAN+rVV10 relaxation (24 atoms, 32 k-points, spin-polarised, 4 steps): 26 min on 32 vCPUs (Intel Xeon).", "r²SCAN+rVV10 relaxation, with its SCF unconverged (24 atoms, 32 k-points, spin-polarised): 5.8 min on 16 vCPUs (Intel Xeon).", "r²SCAN+rVV10 single point with band energies, 4 runs (24 atoms, spin-polarised): from 6.2 min (24 k-points, bands at 14 k-points) to 11 min (90 k-points, bands at 59 k-points) on 16 vCPUs, summing to 37 min.", "r²SCAN+rVV10+SOC single point with band energies (24 atoms, 24 k-points, bands at 14 k-points): 35 min on 16 vCPUs (Intel Xeon).", "Together these used 39 vCPU-hours."]}}